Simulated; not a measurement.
{"formula": "ErPO4", "space_group": "I4_1/amd", "property": "the optical frequencies, with the atoms that move in each", "method": {"name": "lattice dynamics at Γ, starting from the crystal as relaxed in vdW-DF2", "program": "VASP 6.6.1", "run_in": "vdW-DF2", "as_run": ["VASP calculated the vibrations at Γ from displacements in vdW-DF2, for the relaxed crystal."], "in_general": "The harmonic frequencies at the zone centre of the primitive cell are calculated in the ground state's own method and magnetic order, for a metal or an insulator. They leave out the longitudinal shift, anharmonicity and the rest of the zone, so they can't show that a crystal is stable. Against 15 or more crystals' measurements, r²SCAN's and HSE06's highest frequency was typically 2 or 3% off, more if soft. Our DFT code gives the force constants, or VASP the forces on displaced atoms, from which our own scripts take them. The scripts impose the crystal's symmetry and the acoustic sum rule, and find the modes.", "caveats": ["Our PAW files hold the 4f electrons of Er in the core, as those of a trivalent ion, so its 4f moments and levels are left out unless a method treats that shell by name."]}, "notes": ["VASP calculated the vibrations at Γ from displacements in vdW-DF2, for the relaxed crystal."], "structure": {"origin_choice": 2, "cell": {"a": 6.965, "c": 6.131}, "sites": [["Er", "4a", 0, 0.75, 0.125], ["P", "4b", 0, 0.25, 0.375], ["O", "16h", 0, 0.075, 0.2146]], "relaxed_in": "vdW-DF2", "starting_structure": "a measured one from the Crystallography Open Database"}, "values": {"lowest_optical_vibration_at_Γ_in_cm⁻¹": 119, "highest_vibration_at_Γ_without_the_longitudinal_shift_in_cm⁻¹": 968}, "notes_on_the_results": {"notes": ["Optical vibrations at Γ in cm⁻¹, each with the element that has the largest share of its kinetic energy: 119 (100% O), 126 (×2, 81% Er), 133 (95% Er), 178 (×2, 80% O), 188 (×2, 48% O), 227 (100% O), 246 (55% O), 283 (×2, 72% O), 297 (67% O), 309 (100% O), 322 (×2, 97% O), 398 (100% O), 461 (100% O), 487 (×2, 72% O), 529 (100% O), 545 (×2, 79% O), 604 (66% O), 629 (70% O), 899 (×2, 58% O), 907 (100% O), 922 (100% O), 931 (×2, 58% O), 967 (55% O), 968 (61% O). In a polar crystal these are the transverse frequencies.", "Each element's frequency in cm⁻¹, if one of its atoms moved in every primitive cell, all in step, with the other atoms held, as a root mean square over sites and directions: Er 144, P 679 and O 553. The root mean square of all the frequencies at Γ, with the three acoustic ones as zero, is 533 cm⁻¹."]}, "run_times": {"this_calculation": ["VASP, vdW-DF2 forces in one displaced cell for Γ phonons, 8 runs (12 atoms, 4×4×4 k-mesh): 60 s to 1.8 min each on 16 vCPUs, summing to 11 min."]}}